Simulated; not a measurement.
{"material": "amorphous SiO₂/largely crystalline HfO₂ with an oxide layer of 50% Al and 50% In", "family": "dipole layers between amorphous silica and largely crystalline hafnia", "design": {"dopant": "Al", "codopant": "In", "share": 50}, "added_cations_1e14_per_cm2": {"Al": 3.63, "In": 3.63}, "method": "Learned potentials made this structure. NEP89 quenched the two films, and PET-MAD relaxed them, and then, with every mass set to 25 u, melted the middle of the stack at 5000 K, held it at 3200 K for 4.5 ps, cooled it to 1400 K in 9 ps and then to 100 K, and relaxed it. r²SCAN at 500 eV (PAW, Γ point, dipole correction) then relaxed it for up to 12 steps, towards 0.12 eV/Å. Atoms tagged 0 stayed where the potentials put them, and those tagged 2 moved as one body. The undoped stacks' and crystalline oxides' values were calculated beforehand in the DFT code, with the same PAW files. A threshold shift is the vacuum step of a blank, which is the same stack with a layer of HfO₂, less this stack's.", "check_against_measurements": "This method missed its check: for six elements, differences between mean shifts were 0.32 V off, where 0.25 was allowed and predicting no change gives 0.44. That supports a large change's direction, and not its size. The other quantities are unchecked. Measured with Al alone, in other stacks: +40 mV for each 10¹⁴/cm² (Suarez-Segovia et al., IEEE Electron Device Letters), and +0.12 V for 0.56 nm of its oxide (Zheng et al., IEEE Transactions on Electron Devices, 2022). No measured shift was compared for In.", "limits": "There is no silicon channel, gate metal or fixed charge, and the layer was put at the interface by hand. The potentials have no explicit long-range electrostatics. PET-MAD's energies favour large dipoles more than r²SCAN's do, so it probably exaggerates differences between layers. The slab's free faces can set its gap. The melt's height is fixed by an assumed volume for each oxide, which the added thickness mostly repeats.", "note": "This is one small glass. Its step scatters from glass to glass by 0.6 to 1.2 V, depending on the layer, so only the mean of many is a prediction. A state's shares are as the DFT code divides it among the atoms, and another division would give other shares.", "zero_of_the_shifts": "The blank only adds HfO₂ to HfO₂, which should shift nothing, yet its vacuum step lies 0.26 ± 0.05 V from that of the stack with no layer, for an unknown cause. So the zero of these shifts is unsure by about that much, and those from the blank were mostly more negative than the measured ones.", "threshold_shift_of_all_cells_V": {"mean": 0.037, "standard_error": 0.075, "cells": 128, "mean_from_the_stack_with_no_layer": 0.302}, "r2SCAN": {"vacuum_step_hafnia_less_silica_eV": -2.142, "slab_gap_eV": 2.831, "highest_filled_state_shares": {"Si": 0.01, "O": 0.95, "Hf": 0.01, "Al": 0.03, "In": 0.0}, "lowest_empty_state_shares": {"Si": 0.04, "O": 0.51, "Hf": 0.07, "Al": 0.01, "In": 0.36}, "threshold_shift_V": 0.516, "largest_force_left_eV_per_angstrom": 0.102, "dopants": {"Al": {"effective_coordination_number": 4.01, "oxygen_bond_angstrom": 1.774, "share_of_its_oxygens_on_Si": 0.5, "share_of_its_oxygens_on_Hf": 0.5}, "In": {"effective_coordination_number": 5.1, "oxygen_bond_angstrom": 2.168, "share_of_its_oxygens_on_Si": 0.53, "share_of_its_oxygens_on_Hf": 0.47}}, "Si_O_Si_bridges": 40, "oxygens_on_one_Si": 16, "O_O_bonds": 0}, "structure_from_the_learned_potentials": {"cell_angstrom": [10.5, 10.5, 29.0], "elements": "Si Si O O Si O O Si O Si Si Si O O O O Si Si O O O O Si O O O O O Si O Si O O O O O Si O Si O Si O O O O O O O O O Si O Si Si Si Si O Si O O O O O Si Si O O O O O O Si O O O O O O Hf O O O O O Hf O O Hf O Hf O O Hf O O O Hf Hf O Hf Hf O O Hf O O O O Hf Hf O Hf Hf Hf O O O O Hf O O O O O O O Hf O Hf Hf O O Hf O O O O Hf Hf Hf O Hf O O O O O Al Al O O In In Al O O Al In O In O O O O", "tags": "10011110111001011101001010100101101010011100011111101000111000010011101011221221211222222111112112122221121222212121111222111111212221212121112211111111111111111111", "positions_angstrom": [[9.116, 4.858, 14.267], [10.06, 7.42, 6.407], [2.42, 7.739, 7.545], [3.783, 7.716, 9.646], [8.049, 10.141, 16.35], [0.376, 3.471, 9.365], [4.138, 4.358, 10.084], [6.4, 3.985, 6.953], [6.339, 0.836, 11.146], [0.879, 1.171, 11.926], [9.929, 3.544, 10.653], [7.18, 6.887, 6.1], [9.618, 8.591, 7.458], [5.82, 8.979, 10.241], [2.889, 2.609, 8.469], [0.853, 9.244, 9.938], [0.69, 6.135, 15.543], [7.555, 5.097, 9.615], [6.654, 5.325, 6.01], [0.072, 4.865, 11.435], [2.307, 5.9, 5.749], [6.117, 7.909, 5.37], [4.567, 5.023, 11.499], [0.992, 3.598, 6.943], [10.177, 2.215, 11.548], [8.722, 7.001, 5.541], [10.201, 7.612, 11.711], [6.251, 1.048, 8.517], [8.091, 9.01, 7.823], [1.742, 1.858, 13.117], [3.432, 8.661, 8.395], [1.891, 0.985, 10.655], [6.874, 9.07, 15.907], [0.709, 1.144, 8.391], [8.734, 5.692, 12.915], [4.889, 4.062, 7.523], [9.541, 6.161, 11.568], [2.571, 5.163, 8.224], [4.986, 8.916, 5.995], [2.188, 8.42, 12.148], [1.53, 0.095, 9.332], [0.271, 10.212, 12.28], [0.806, 8.001, 5.503], [0.138, 6.085, 7.167], [6.625, 2.439, 6.372], [6.758, 10.364, 13.602], [6.222, 6.168, 9.63], [2.509, 9.573, 18.076], [9.559, 5.884, 15.433], [8.635, 6.217, 10.204], [5.283, 7.437, 10.232], [2.778, 10.134, 8.388], [0.776, 8.822, 11.547], [1.266, 2.675, 8.278], [3.678, 4.028, 8.589], [6.469, 0.862, 6.892], [3.263, 4.966, 12.481], [5.897, 0.934, 12.758], [8.341, 3.799, 10.396], [7.447, 4.266, 8.152], [7.717, 10.283, 6.836], [4.834, 8.659, 7.601], [3.55, 8.438, 5.308], [6.55, 10.43, 9.815], [1.484, 5.181, 6.998], [7.299, 7.582, 7.586], [1.206, 6.019, 13.966], [7.944, 9.701, 9.296], [6.037, 2.376, 13.455], [5.354, 0.035, 5.967], [4.794, 6.698, 11.62], [2.321, 7.546, 5.93], [5.454, 6.984, 16.925], [3.586, 6.067, 15.136], [3.704, 4.394, 23.641], [6.149, 7.889, 23.688], [8.104, 0.949, 20.019], [6.469, 6.137, 21.876], [7.586, 0.889, 22.156], [0.142, 0.252, 18.988], [3.748, 6.134, 21.68], [4.718, 0.467, 15.812], [1.324, 4.762, 16.272], [9.002, 9.636, 21.679], [7.586, 4.388, 22.162], [8.956, 7.889, 23.637], [3.702, 0.89, 23.631], [2.337, 7.886, 22.158], [6.144, 0.884, 23.681], [3.923, 6.167, 19.621], [5.5, 2.165, 18.492], [5.144, 4.577, 19.49], [9.158, 9.657, 19.609], [6.053, 5.631, 14.238], [8.95, 0.891, 23.633], [9.317, 0.309, 15.607], [3.185, 1.267, 14.619], [10.25, 6.136, 23.265], [10.318, 7.988, 19.616], [2.337, 4.388, 22.162], [5.002, 9.634, 23.26], [6.468, 2.639, 21.874], [1.222, 9.637, 21.878], [3.49, 4.55, 16.317], [5.123, 7.754, 19.505], [6.148, 4.384, 23.692], [0.281, 2.606, 18.152], [8.996, 2.642, 21.68], [4.999, 6.135, 23.268], [2.334, 0.889, 22.161], [3.747, 2.645, 21.682], [9.162, 6.218, 19.544], [7.589, 7.886, 22.162], [3.994, 2.824, 19.568], [1.218, 6.136, 21.871], [10.267, 4.389, 19.912], [5.976, 4.385, 11.856], [7.788, 7.958, 19.996], [1.662, 1.03, 17.947], [8.954, 4.394, 23.638], [3.75, 9.634, 21.676], [1.217, 2.637, 21.871], [3.003, 0.958, 19.808], [5.38, 4.151, 16.662], [2.562, 4.384, 20.072], [10.198, 3.61, 14.209], [1.182, 4.42, 18.429], [8.381, 9.304, 17.744], [10.249, 9.636, 23.267], [6.693, 4.336, 18.099], [0.899, 7.884, 23.688], [0.893, 0.889, 23.69], [4.999, 2.637, 23.267], [8.302, 3.207, 17.631], [0.897, 4.385, 23.688], [0.065, 6.049, 18.11], [3.706, 7.888, 23.63], [3.86, 9.462, 19.517], [10.248, 2.637, 23.265], [6.6, 8.042, 18.052], [7.761, 4.228, 19.99], [9.127, 2.703, 19.478], [6.473, 9.635, 21.868], [8.996, 6.139, 21.68], [7.226, 1.018, 16.686], [7.636, 6.157, 18.151], [2.614, 7.817, 20.021], [5.599, 9.686, 14.713], [6.376, 4.092, 13.553], [1.84, 0.876, 16.015], [3.217, 3.218, 14.823], [1.305, 7.826, 18.109], [1.654, 4.005, 13.456], [5.242, 6.758, 15.205], [5.466, 9.91, 18.334], [2.831, 2.945, 17.89], [5.618, 0.861, 17.318], [8.804, 2.31, 15.685], [1.103, 7.572, 16.103], [3.094, 7.077, 13.317], [4.347, 0.445, 13.146], [7.841, 3.895, 14.669], [2.857, 5.836, 17.986], [4.711, 8.228, 14.353]]}, "structure_after_r2SCAN": {"cell_angstrom": [10.5, 10.5, 29.0], "elements": "Si Si O O Si O O Si O Si Si Si O O O O Si Si O O O O Si O O O O O Si O Si O O O O O Si O Si O Si O O O O O O O O O Si O Si Si Si Si O Si O O O O O Si Si O O O O O O Si O O O O O O Hf O O O O O Hf O O Hf O Hf O O Hf O O O Hf Hf O Hf Hf O O Hf O O O O Hf Hf O Hf Hf Hf O O O O Hf O O O O O O O Hf O Hf Hf O O Hf O O O O Hf Hf Hf O Hf O O O O O Al Al O O In In Al O O Al In O In O O O O", "tags": "10011110111001011101001010100101101010011100011111101000111000010011101011221221211222222111112112122221121222212121111222111111212221212121112211111111111111111111", "positions_angstrom": [[9.158, 4.825, 14.188], [10.06, 7.42, 6.407], [2.42, 7.739, 7.545], [3.81, 7.716, 9.638], [8.234, 10.09, 16.146], [0.39, 3.475, 9.364], [4.175, 4.356, 10.066], [6.4, 3.985, 6.953], [6.384, 0.875, 11.101], [0.942, 1.178, 11.916], [9.96, 3.544, 10.656], [7.18, 6.887, 6.1], [9.618, 8.591, 7.458], [5.842, 8.997, 10.241], [2.889, 2.609, 8.469], [0.843, 9.258, 9.93], [0.762, 6.128, 15.483], [7.581, 5.091, 9.614], [6.654, 5.325, 6.01], [0.122, 4.869, 11.414], [2.307, 5.9, 5.749], [6.117, 7.909, 5.37], [4.627, 5.033, 11.461], [0.992, 3.598, 6.943], [10.231, 2.223, 11.56], [8.722, 7.001, 5.541], [10.238, 7.624, 11.697], [6.251, 1.048, 8.517], [8.091, 9.01, 7.823], [1.875, 1.874, 13.052], [3.432, 8.661, 8.395], [1.928, 0.984, 10.631], [6.996, 9.064, 15.75], [0.709, 1.144, 8.391], [8.79, 5.703, 12.872], [4.889, 4.062, 7.523], [9.595, 6.173, 11.529], [2.571, 5.163, 8.224], [4.986, 8.916, 5.995], [2.236, 8.43, 12.1], [1.531, 0.096, 9.32], [0.329, 10.227, 12.288], [0.806, 8.001, 5.503], [0.138, 6.085, 7.167], [6.625, 2.439, 6.372], [6.932, 10.552, 13.58], [6.256, 6.178, 9.624], [2.915, 9.575, 17.826], [9.629, 5.818, 15.38], [8.683, 6.209, 10.169], [5.316, 7.447, 10.21], [2.778, 10.134, 8.388], [0.808, 8.836, 11.535], [1.266, 2.675, 8.278], [3.678, 4.028, 8.589], [6.469, 0.862, 6.892], [3.329, 4.967, 12.437], [5.957, 0.97, 12.688], [8.374, 3.798, 10.4], [7.447, 4.266, 8.152], [7.717, 10.283, 6.836], [4.834, 8.659, 7.601], [3.55, 8.438, 5.308], [6.572, 10.436, 9.789], [1.484, 5.181, 6.998], [7.299, 7.582, 7.586], [1.267, 6.024, 13.902], [7.966, 9.708, 9.293], [5.753, 2.422, 13.394], [5.354, 0.035, 5.967], [4.844, 6.711, 11.605], [2.321, 7.546, 5.93], [5.612, 6.906, 16.835], [3.701, 6.142, 15.053], [3.963, 4.443, 23.467], [6.408, 7.938, 23.514], [8.484, 0.963, 19.816], [6.728, 6.186, 21.702], [7.845, 0.938, 21.982], [0.442, -0.187, 18.394], [4.007, 6.183, 21.506], [4.914, 0.544, 15.726], [1.455, 4.751, 16.167], [9.262, 9.685, 21.506], [7.846, 4.437, 21.988], [9.216, 7.938, 23.463], [3.962, 0.939, 23.458], [2.596, 7.935, 21.984], [6.403, 0.933, 23.507], [4.122, 6.22, 19.431], [5.76, 2.188, 18.384], [5.347, 4.632, 19.266], [9.383, 9.618, 19.394], [6.16, 5.634, 14.181], [9.21, 0.94, 23.459], [9.488, 0.242, 15.371], [3.434, 1.372, 14.478], [10.51, 6.186, 23.091], [10.54, 7.961, 19.579], [2.597, 4.437, 21.988], [5.261, 9.684, 23.086], [6.727, 2.688, 21.7], [1.482, 9.686, 21.704], [3.68, 4.599, 16.21], [5.36, 7.782, 19.36], [6.407, 4.433, 23.518], [0.543, 2.485, 18.235], [9.255, 2.691, 21.506], [5.259, 6.184, 23.094], [2.593, 0.938, 21.987], [4.006, 2.694, 21.508], [9.374, 6.228, 19.376], [7.848, 7.935, 21.988], [4.212, 2.868, 19.38], [1.478, 6.185, 21.697], [10.476, 4.439, 19.766], [6.055, 4.401, 11.794], [8.01, 8.015, 19.807], [1.917, 0.962, 17.751], [9.214, 4.443, 23.464], [4.01, 9.683, 21.502], [1.476, 2.686, 21.697], [3.209, 0.985, 19.633], [5.562, 4.08, 16.482], [2.791, 4.433, 19.912], [10.265, 3.583, 14.165], [1.384, 4.428, 18.296], [8.575, 9.249, 17.539], [10.509, 9.685, 23.093], [6.888, 4.409, 17.874], [1.158, 7.934, 23.514], [1.152, 0.938, 23.516], [5.258, 2.686, 23.093], [8.534, 3.268, 17.443], [1.157, 4.434, 23.514], [0.289, 6.092, 17.982], [3.966, 7.937, 23.456], [4.141, 9.5, 19.348], [10.508, 2.686, 23.091], [6.798, 8.04, 17.878], [7.964, 4.31, 19.811], [9.305, 2.784, 19.317], [6.732, 9.684, 21.694], [9.256, 6.188, 21.506], [7.475, 0.995, 16.55], [7.864, 6.2, 17.961], [2.842, 7.886, 19.844], [5.698, 9.754, 14.568], [6.382, 4.085, 13.503], [2.09, 0.924, 15.828], [3.323, 3.316, 14.722], [1.436, 8.003, 17.967], [1.721, 4.02, 13.41], [5.371, 6.809, 15.098], [5.761, 9.954, 18.214], [3.049, 2.996, 17.726], [5.866, 0.902, 17.192], [8.973, 2.257, 15.504], [1.172, 7.591, 15.991], [3.157, 7.1, 13.262], [4.502, 0.261, 13.11], [7.896, 3.791, 14.477], [3.026, 5.852, 17.837], [4.851, 8.265, 14.26]]}, "run_times": ["melt and quench of 2 cells with the learned potential PET-MAD, 64 runs (164 atoms): 1,983 to 5,738 s each on 4 vCPUs (AMD EPYC, Intel Xeon).", "r²SCAN relaxation, 128 runs (164 atoms): 97 to 1,461 s each on 16 vCPUs (AMD EPYC, Intel Xeon).", "HSE06 single point, 4 runs (164 atoms): 412 to 609 s each on 16 vCPUs (AMD EPYC)."]}